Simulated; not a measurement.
{"formula": "ScNi4Ag", "space_group": "F-43m", "property": "optical response and colour of a metal", "method": {"name": "r²SCAN", "program": "dft", "known_error": "In our tests on 21 metals, its reflectance near 633 nm missed the measured one by 4 percentage points in the median, but by 19 to 28 in copper, TiN and AuAl₂, and in an earlier test by 38 in VN."}, "notes": ["The spectrum is that of independent particles, without local fields or spin–orbit coupling. The free electrons' damping isn't calculated, but taken as 0.1 eV. The transitions between bands are smeared by 0.1 eV, and their lifetimes, which would smooth peaks and dips, are left out.", "A reflectance is a flat surface's at normal incidence, and the colour is that of its mirror reflection in daylight. They and ε are means over polarisations. The film is free-standing and has that mean ε, and the sunlight is AM1.5G. The sphere is far smaller than the wavelength, and a value for a range is a mean over photon energy.", "These are the figures of the magnetic order that is given, and can change much with that order. The plasma energy and colour can be far off if the moments are false.", "The lowest plasmon is taken as the first energy at which ε₁ rises through zero with an ε₂ under 2, or under 5 if that zero is sharp. The strongest peak of energy loss can lie far higher. Over 8 eV ε₁ often grazes zero, so the plasmon can be many eV wide, and another zero could have counted. Its energy hasn't been tested against measurement."], "caution": "The crystal's structure or ground state is in some doubt; see the notes after the results.", "values": {"unscreened_plasma_energy_of_free_electrons_eV": 3.24, "lowest_plasmon_eV": 8.7, "interband_onset_eV": null, "reflectance_percent": {"450 nm": 52, "550 nm": 61, "633 nm": 67, "650 nm": 67}, "permittivity_at_633_nm": {"ε1": -12, "ε2": 20}, "interband_ε2": {"0.5 eV": 93, "0.75 eV": 66, "1 eV": 51, "1.25 eV": 42, "1.5 eV": 36, "2 eV": 19, "3 eV": 10, "5 eV": 7.9}, "plasmonic_quality_−ε1/ε2_at_633_nm": 0.57, "colour_CIELAB": {"L*": 83, "a*": 0, "b*": 9, "C*": 9}, "sunlight_absorbed_by_an_opaque_piece_percent": 36, "daylight_through_a_10_nm_film_percent": 26, "absorption_of_a_small_sphere_in_water_um2_per_um3": {"400 to 700 nm": 19, "700 to 1350 nm": 3.7}, "mean_interband_ε2_from_800_to_2500_nm": 55}, "structure": {"cell": {"a": 6.771}, "sites": [["Sc", "4a", 0, 0, 0], ["Ni", "16e", 0.6247, 0.6247, 0.6247], ["Ag", "4c", 0.25, 0.25, 0.25]], "relaxed_in": "r²SCAN", "starting_structure": "a calculated one from the Open Quantum Materials Database"}, "ground_state": {"method": "r²SCAN", "program": "dft", "energy_above_hull_meV_per_atom": 1, "magnetic_order": "ferromagnetic"}, "notes_on_the_results": {"notes": ["With the transitions between bands, the lowest plasmon lies at 8.70 eV, where the mean ε₁ rises through zero and ε₂, with the free electrons' part, is 1.9.", "The mean ε₂ of the transitions between bands is already over 1 at 0.3 eV, the lowest energy that is looked at, so no onset is given. A clear window, in which it stays under 1 just above the plasmon, is looked for only where the plasmon lies under 5 eV.", "The absorption of a small sphere of it in water has no strong, clear peak between 0.5 and 5 eV, but rises to 68 μm² per μm³ by 5 eV. The sphere's plasmon needs ε₁ near −3.5 and a small ε₂.", "The remaining notes are on the crystal's structure and ground state.", "DFT often gives a metal weak moments that the real one lacks, so this one's may not be real."]}, "run_times": {"this_property": ["r²SCAN single point with independent-particle optics (6 atoms, 11×11×11 k-mesh, 103 bands, k·p interpolation between the k-points, spin-polarised): 78 s on 4 vCPUs (AMD EPYC)."]}}